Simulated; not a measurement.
{"formula": "Cs2Au2PaTe4", "space_group": "C2/m", "property": "magnetic ground state among collinear orders", "method": {"name": "r²SCAN+rVV10", "program": "dft", "known_error": "On compounds of Ce, Yb and the actinides in our tests, it told rightly whether a magnet has a net moment or is an antiferromagnet in 29 of 41, and gave moments to 30 of 43 that have no magnetic order. Its competing phases and elements may have used any of our builds. Put on one zero, their energies agreed within 0.13 meV per atom in nine of ten, but about one magnetic run in fifty ended in another state."}, "notes": ["The moments are spins alone, and a site's is that within a sphere whose radius is about 0.4 of its atom's shortest bond.", "The values with spin–orbit coupling rest on a further run, with no atom moved and the spins started along c. All the others leave it out.", "Few compounds of Pa have been made, so a missing competing phase is likelier than usual.", "A partly filled 5f shell has several states in r²SCAN, and a calculation can end in one that is up to 0.1 eV per atom above the lowest, with another gap and another ranking of the magnetic orders.", "The moments on protactinium are the spins alone, without the orbital moment, which opposes the spin and is usually as large or larger. The real moments on protactinium, and their order, may be quite different, or they may vanish.", "With moments on an open 5f shell, the gap in r²SCAN+rVV10 was typically one to two thirds of HSE06's in our tests, both without spin–orbit coupling, which may narrow them.", "With spin–orbit coupling a gap in r²SCAN+rVV10 is usually too narrow, so it needn't be nearer the real one than the gap without."], "caution": "Some of these results are doubtful; see the notes after them.", "values": {"magnetic_order": "antiferromagnetic", "kind_of_order_is_decided_in_this_method": true, "net_moment_μB_per_formula_unit": 0.0, "site_moments_μB": {"Pa": [1.05, -1.05]}, "with_spin_orbit": {"sizes_of_spin_moments_μB": {"Pa": 0.95}}, "without_it_on_the_same_k_points": {"sizes_of_spin_moments_μB": {"Pa": 1.05}}, "list_of_orders": [{"order": "the ground state's order (spins opposed in all of the Pa–Pa pairs at 4.60 Å, all at 8.26 Å and half at 9.77 Å)", "energy_meV_per_magnetic_atom": -6.0}, {"order": "spins opposed in all of the Pa–Pa pairs at 4.60 Å, none at 8.26 Å and half at 9.77 Å", "energy_meV_per_magnetic_atom": -5.7}, {"order": "spins opposed in none of the Pa–Pa pairs at 4.60 Å, all at 8.26 Å and all at 9.77 Å", "energy_meV_per_magnetic_atom": -0.7}, {"order": "spins opposed in none of the Pa–Pa pairs at 4.60 Å, all at 8.26 Å and none at 9.77 Å", "energy_meV_per_magnetic_atom": -0.6}, {"order": "parallel spins", "energy_meV_per_magnetic_atom": 0}]}, "structure": {"cell": {"a": 18.987, "b": 4.603, "c": 8.26, "beta": 112.92}, "sites": [["Cs", "4i", 0.1461, 0, 0.6176], ["Au", "4i", 0.3734, 0, 0.7896], ["Pa", "2a", 0, 0, 0], ["Te", "4i", 0.1832, 0, 0.144], ["Te", "4i", 0.4912, 0, 0.2506]], "relaxed_in": "r²SCAN+rVV10", "starting_structure": "a calculated one from the Alexandria database"}, "ground_state": {"method": "r²SCAN+rVV10", "program": "dft", "energy_above_hull_meV_per_atom": 18}, "notes_on_the_results": {"notes": ["By their coarse meshes of k-points, the list's energies can be several meV off.", "Spins are opposed in all of the Pa–Pa pairs at 4.60 Å. The spins form alternating (1 1 −1) layers, 4.0 Å apart.", "This is the lowest state found from seven collinear starts. The list's distances and energies, per Pa, are from rougher runs with fewer k-points, on the structure relaxed from parallel spins. With the full k-points, and relaxed only where that promised a gain, this state lies 5.3 meV per Pa below parallel spins. Relaxing this order promised next to no gain, so its structure is the one to which the parallel start relaxed. The list leaves out further states, from −0.1 up.", "The ground state's band edges weren't searched for again with spin–orbit coupling, so its gap with that may be too wide."]}}